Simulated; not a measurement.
{"formula": "SrCaNi2As2", "space_group": "P-3m1", "property": "plasma frequency and Fermi velocity", "method": {"name": "r²SCAN", "program": "The DFT code and BoltzTraP2 26.3.1", "known_error": "In our tests on 28 metals, its plasma frequencies missed the measured ones by 13% in the median and were mostly too high, most of all in the magnets Fe and FeSn, at 1.7 and 2.6 times the measured."}, "notes": ["BoltzTraP2 interpolated the bands from 516 irreducible k-points. The sums over the Fermi surface are at 300 K, without spin–orbit coupling. The plasma frequency is Drude's, unscreened. All electrons are taken to have one mean free path λ, which isn't calculated. Correlations that make electrons heavier are left out.", "These are the figures of the magnetic order that is given, and can change much with that order."], "caution": "The crystal's structure or ground state is in some doubt; see the notes after the results.", "values": {"plasma_frequency_eV": 4.31, "rms_fermi_velocity_1e5_m_per_s": 4.65, "resistivity_times_mean_free_path_1e-16_ohm_m2": 14.8, "lowest_plasma_frequency_eV": 0.81, "highest_plasma_frequency_eV": 5.25, "resistivity_times_mean_free_path_along_best_axis_1e-16_ohm_m2": 10.2, "resistivity_times_mean_free_path_along_worst_axis_1e-16_ohm_m2": 186, "spin_polarisation_of_current_percent": -10}, "structure": {"cell": {"a": 4.022, "c": 8.73}, "sites": [["Sr", "1a", 0, 0, 0], ["Ca", "1b", 0, 0, 0.5], ["Ni", "2d", "1/3", "2/3", 0.261], ["As", "2d", "1/3", "2/3", 0.7388]], "relaxed_in": "r²SCAN", "starting_structure": "a calculated one from the Alexandria database"}, "ground_state": {"method": "r²SCAN", "program": "dft", "energy_above_hull_meV_per_atom": 11, "magnetic_order": "ferromagnetic", "kind_of_order_is_decided_in_this_method": false}, "notes_on_the_results": {"notes": ["The plasma frequency is 5.25 eV in the ab plane and 0.81 along c, with a root mean square of 4.31.", "The resistivity times λ is 10.2 × 10⁻¹⁶ Ω m² in the ab plane and 186 along c, with a harmonic mean of 14.8.", "The mean plasma frequency is 2.89 eV for the majority spin and 3.20 eV for the minority spin, which add in squares. In these sums the two spins have 0.20 and 0.47 states per eV and atom, with root-mean-square velocities of 5.72 and 4.11 × 10⁵ m/s. With one relaxation time, the current's spin polarisation is 10%, in favour of the minority spin.", "The remaining notes are on the crystal's structure and ground state.", "The magnetic order is undecided, since the lowest states are too close to rank with confidence. DFT often gives a metal weak moments that the real one lacks, so this one's may not be real."]}, "run_times": {"this_property": ["r²SCAN single point with band energies, 5 runs (6 atoms, 882 k-points, spin-polarised): from 13 s (bands at 98 k-points) to 19 s (bands at 320 k-points) on 16 vCPUs (AMD EPYC), summing to 83 s.", "BoltzTraP2, band interpolation and Boltzmann transport, 3 runs (6 atoms, 8 bands): from 8 s (98 irreducible k-points) to 9 s (516 irreducible k-points) on 4 vCPUs (Intel Xeon), summing to 26 s.", "Together these used 24 vCPU-minutes."]}}